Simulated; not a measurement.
{"formula": "PbInSnBr5", "space_group": "C2/c", "property": "relaxed structure and formation energy", "method": {"name": "r²SCAN+rVV10", "program": "dft"}, "notes": ["A learned potential took the relaxation's first steps, and DFT finished it. No distortion of lower symmetry was looked for, except any that an order of spins or orbitals brings, so the crystal may be unstable against one.", "The values with spin–orbit coupling rest on a further run, with no atom moved. All the others leave it out. In our tests on four compounds of Pb, formation energies lay 0.12 eV per atom below measured enthalpies on average without the coupling, and 0.03 below with it.", "The hull is built from a list of measured and predicted phases of these elements, in the same method. Most of those were relaxed by a learned potential and then loosely by DFT, which in a few left the potential's cell as it was.", "Without spin–orbit coupling, which lowers free atoms of Tl, Pb, Bi and Po, the cohesive energy is too high.", "A label such as Br1 counts that element's sites, in the structure's order.", "Our list of phases has no other structure of this formula, so none was compared.", "Without spin–orbit coupling, the gap in r²SCAN+rVV10 of a halide of Tl or Pb is typically about 10% too narrow.", "With spin–orbit coupling a gap in r²SCAN+rVV10 is usually too narrow, so it needn't be nearer the real one than the gap without."], "structure": {"cell": {"a": 10.662, "b": 11.816, "c": 10.114, "beta": 112.26}, "sites": [["Pb", "4c", 0.25, 0.25, 0], ["In", "4e", 0, 0.0748, 0.25], ["Sn", "4e", 0, 0.5074, 0.25], ["Br", "4e", 0, 0.8148, 0.25], ["Br", "8f", 0.014, 0.342, 0.0676], ["Br", "8f", 0.2046, 0.0115, 0.0874]], "relaxed_in": "r²SCAN+rVV10", "before_relaxation": {"source": "a calculated one from the Alexandria database", "space_group": "C2/c", "cell": {"a": 10.875, "b": 12.16, "c": 10.504, "beta": 112.36}, "sites": [["Pb", "4c", 0.25, 0.25, 0], ["In", "4e", 0, 0.0615, 0.25], ["Sn", "4e", 0, 0.5007, 0.25], ["Br", "4e", 0, 0.8037, 0.25], ["Br", "8f", 0.0217, 0.3393, 0.0754], ["Br", "8f", 0.207, 0.0178, 0.0865]]}}, "values": {"formation_energy_eV_per_atom": -0.817, "energy_above_hull_meV_per_atom": 83, "cohesive_energy_eV_per_atom": 2.9, "band_gap_eV": 2.31, "gap_is_direct": false, "least_direct_gap_eV": 2.41, "density_g_per_cm3": 4.73, "volume_Å3_per_atom": 36.85, "magnetic_order": "none", "formation_energy_with_spin_orbit_eV_per_atom": -0.776, "band_gap_with_spin_orbit_eV": 1.9, "least_direct_gap_with_spin_orbit_eV": 2.0, "dimensions_of_bonding": 3, "is_polar": false, "nearest_neighbours_Å": {"Sn–Br": 2.73, "Pb–Br": 3.0, "In–Br": 3.07}, "neighbours": {"Pb": "6 Br (2 at 3.00 and 4 at 3.05 Å) [PbBr₆ octahedron, angles 75 to 105°]", "In": "5 Br (1 at 3.07, 2 at 3.28 and 2 at 3.44 Å) [2 more Br at 3.69 Å]", "Sn": "4 Br (2 at 2.73 and 2 at 2.95 Å) [SnBr₄, with angles of 87, 89, 94 and 178°]", "Br1": "2 Pb at 3.00 Å and 1 In at 3.07 Å", "Br2": "1 Sn at 2.73 Å and 1 Pb at 3.05 Å (Sn–Br–Pb 132°)", "Br3": "1 Sn at 2.95 Å, 1 Pb at 3.05 Å and 2 In at 3.28 and 3.44 Å"}, "lowest_mixture_of_other_formulas": [{"formula": "Pb2InBr5", "space_group": "P2_1/c", "share_of_atoms": 0.5, "formation_energy_eV_per_atom": -0.985, "structure_is_by_analogy": true}, {"formula": "InBr3", "space_group": "C2/m", "share_of_atoms": 0.25, "formation_energy_eV_per_atom": -1.007, "structure_is_from": "the Materials Project"}, {"formula": "SnBr2", "space_group": "Pnma", "share_of_atoms": 0.188, "formation_energy_eV_per_atom": -0.832, "structure_is_from": "the Materials Project"}, {"formula": "Sn", "share_of_atoms": 0.062}], "energy_above_that_mixture_meV_per_atom": 83}, "notes_on_the_results": {"notes": ["Through its 6 Br, Pb shares edges with 2 In, and corners with 2 Pb (Pb–Br–Pb 150°), 2 In and 4 Sn. Through its 5 Br, In shares edges with 2 Pb and 2 In, and corners with 2 Pb and 4 Sn. Through its 4 Br, Sn shares corners with 4 Pb and 4 In.", "The formation energy is relative to fcc Pb, fcc In, grey Sn and solid Br₂.", "No moments survive from a start with parallel spins.", "The band gap is indirect, from a point near k = (0.42, 0, −0.52) to Γ. The least direct gap lies at Γ. Here k is in the reciprocal axes of the conventional cell."], "on_the_method": {"known_error": "On compounds with a large volume per atom in our tests, it missed measured formation enthalpies by 0.06 eV per atom and volumes by 1.7% on average. Its competing phases and elements may have used any of our builds. Put on one zero, their energies agreed within 0.13 meV per atom in nine of ten, but about one magnetic run in fifty ended in another state."}}, "run_times": {"relaxation_and_ground_state": ["The learned potential PET-MAD, first guess at the structure, which DFT may not use (16 atoms): 12 s on 4 vCPUs (Intel Xeon).", "r²SCAN+rVV10 single point (16 atoms, 18 k-points, spin-polarised): 9 s on 16 vCPUs (Intel Xeon).", "r²SCAN+rVV10 single point (16 atoms, 12 k-points): 11 s on 4 vCPUs (Intel Xeon).", "r²SCAN+rVV10 relaxation, 2 runs (16 atoms): 11 s (18 k-points, 8 steps) and 21 s (96 k-points, 3 steps) on 16 vCPUs (Intel Xeon).", "r²SCAN+rVV10 single point with band energies, 2 runs (16 atoms, 18 k-points): 5 s (bands at 16 k-points) and 9 s (bands at 48 k-points) on 16 vCPUs.", "r²SCAN+rVV10+SOC single point with band energies, 2 runs (16 atoms, 12 k-points): 15 s (bands at 10 k-points) and 17 s (with a search for the band edges over many further k-points) on 16 vCPUs.", "Together these used 25 vCPU-minutes."]}}